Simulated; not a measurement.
{"material": "amorphous Zr₆₀B₄₀", "family": "amorphous metals", "design": {"base": "Zr", "second": "B", "second_percent": 40, "third": null, "third_percent": 0, "fourth": null, "fourth_percent": 0}, "nominal_atomic_percent": {"B": 40.0, "Zr": 60.0}, "method": "The learned potential PET-MAD-S 1.6 cooled 6 melts of about 100 atoms (starting temperature 3700 to 3900 K) at 100 to 110 K/ps, with its pressure corrected to DFT's, to 45% of their starting temperature, and then to 300 K in a few ps. r²SCAN then relaxed each glass's atoms and volume at 0 K. So fast a quench leaves more disorder than a real glass has, and the composition may really crystallise or unmix. VASP then calculated the cells in r²SCAN at one k-point, without spin. A cell counts as relaxed if no force is over 0.15 eV/Å. A learned potential proposes how the ions follow a strain, and directions in which it slides are pinned. That can leave one cell's modulus a fifth too high. The moduli are Voigt's averages, an upper bound. Neighbours are counted within the mean of their solid-angle shells (but within 0.4 Å of the sum of their covalent radii for a pair of B or P with B, Si, P or Ge), and their means are over the atoms. The mean bond length averages each kind of bond's median. In the list of neighbours alone, the pairs of Zr with any metal are instead counted up to the first minimum in each pair's radial distribution function, pooled over our metallic glasses: 4.18 Å for Zr–Zr. Those minima are broad, and cutoffs that were 0.1 Å shorter would lower the count around Zr by 2%. The longest of those pairs needn't touch. The solid-angle shells leave out a large atom's furthest neighbours, so the mean coordination number is under this list's average of 12.7, and the mean bond length is shorter than it would be over this list's pairs. Counts up to those minima weren't in the check against measurements. The formation energy is from the elements' crystals and molecules, whose runs had their own cutoff and k-meshes, with no correction.", "check_against_measurements": {"summary": "Against measurements on amorphous metals, this method's mean error, and its root-mean-square error in a change, were: density 3% high and 9% (31 cases); Young's modulus 9% low and 17% (58 cases, and 2 with no value). Over amorphous materials of all sorts, they were 1% high and 2% for 50 bond lengths, and 1% high and 13% for 53 coordination numbers. No formation energy or thermal conductivity was compared. Magnetisations were compared almost only for alloys rich in Fe, Co and Ni. The spins start parallel, so a dilute alloy can keep a moment here and really be no ferromagnet, as Co₄₅Y₅₅ did, with 0.12 T.", "properties": {"density": {"bar": "missed, with an error in a change of 9%, against a bar of 5.5% and 80% for predicting no change", "least_change_taken_as_resolved": "10%"}, "Young's modulus": {"bar": "missed, with an error in a change of 17% (20% among films), against a bar of 11% and 81% for predicting no change", "least_change_taken_as_resolved": "22%"}}}, "density_g_per_cm3": {"mean": 6.033, "standard_error": 0.013, "cells": 6}, "youngs_modulus_gpa": null, "mean_coordination": {"mean": 11.09, "standard_error": 0.016, "cells": 6}, "mean_bond_length_angstrom": {"mean": 2.813, "standard_error": 0.004, "cells": 6}, "formation_energy_ev_per_atom": {"mean": -0.329, "standard_error": 0.004, "cells": 6}, "reuss_lower_bound_on_youngs_modulus_gpa": null, "neighbours": {"B": {"B": {"number": 1.325, "median_distance_angstrom": 1.743}, "Zr": {"number": 6.858, "median_distance_angstrom": 2.547}}, "Zr": {"B": {"number": 4.572, "median_distance_angstrom": 2.547}, "Zr": {"number": 11.094, "median_distance_angstrom": 3.299}}}, "notes_on_the_results": {"why_null": "Values of youngs_modulus_gpa and reuss_lower_bound_on_youngs_modulus_gpa that aren't known to be sound are left out.", "remarks": ["Cell 2 gave no elastic constants. The learned potential, which proposes the ions' moves, kept sliding into other minima.", "Cell 4 gave no elastic constants. The learned potential, which proposes the ions' moves, kept sliding into other minima."]}, "run_times": ["melt and quench on the learned potential PET-MAD-S 1.6 (with VASP's single points, to correct its pressure), 6 runs (100 atoms): 5,492 to 6,122 s each on 4 vCPUs (AMD EPYC).", "r²SCAN relaxation in VASP, 6 runs (100 atoms): 1,348 to 6,437 s each on 16 vCPUs (AMD EPYC).", "r²SCAN elastic constants in VASP, 4 runs (100 atoms): 1,780 to 2,392 s each on 16 vCPUs (AMD EPYC).", "r²SCAN elastic constants in VASP, with no result, 2 runs: 465 to 504 s each on 16 vCPUs (AMD EPYC)."]}